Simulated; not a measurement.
{"formula": "Fe2SiO4", "space_group": "Pnma", "property": "lattice thermal conductivity", "of": {"temperature_K": 600}, "method": {"name": "the phonons' Boltzmann equation with three-phonon, four-phonon and isotope scattering but none by spins, and wave-like tunnelling between branches, on forces from r²SCAN+U", "program": "The DFT code, phono3py 4.13 and FourPhonon 1.3, with our own scripts for the force constants", "known_error": "In our test of r²SCAN near 300 K on 7 crystals with such strongly damped phonons, it was typically a factor of 1.4 from the measured value, and mostly too low. None of those was a metal or a magnet, or held hydrogen."}, "notes": ["The conductivity is a mean over directions, for the perfect lattice as it is at 0 K, whether or not that survives to this temperature.", "The force constants were fitted to the forces in 50 randomly displaced supercells, with Born charges found by perturbation theory with PBEsol+U, on the crystal as relaxed in that, with a U of 3.5 eV on Fe.", "The forces are those of the antiferromagnetic state that was calculated, at 0 K. Heat that the spins carry is left out, and so is their scattering of phonons. That scattering would lower the lattice's part, above all where the spins are disordered. In our test at 300 K, MnF₂, MnO and MnTe, and NiO and Fe₂O₃ with a U, came out at 0.7 to 1.4 times their measured conductivities, but Cr₂O₃ at 3.4 times.", "The strongest bonds set the cubic forces' share, which says little of a loosely held atom.", "The carriers' medians are weighted by the heat that each mode carries, and that of the free path needn't be the product of the other two. These medians follow whichever modes still carry the heat, so more scattering can raise them.", "The carriers' speed along a direction is only its part that way, and the figures that name no direction are of the mean.", "Branches are counted from the lowest at each wavevector.", "The phonons' mesh has 189 wavevectors, and a listed mode's share of the heat is that of all its equivalent wavevectors together. The modes nearest Γ also stand for the longer waves that the mesh misses, so their shares, and those of the lowest frequencies, depend on the mesh. The four-phonon rates are sampled at random, so the lifetime and share of a mode that is scattered mostly that way can be far off.", "Tunnelling between branches is in the conductivity, and is left out of the shares of the heat and of the medians.", "The grains' walls are taken to scatter every phonon. The values by axis within one grain have the bulk crystal's tunnelling.", "An element's sites are numbered in the order in which the structure lists them.", "The heat capacity and the diffusivity too are the vibrations' alone.", "Wavevectors q are in the reciprocal axes of the conventional cell.", "The remaining notes are on the crystal's structure and ground state.", "In our tests on oxides, the gap in r²SCAN with a U missed measured ones by 0.5 eV on average, and was about as often too wide as too narrow.", "r²SCAN+U can choose the wrong magnetic order, or give one to a crystal that really has none."], "caution": "Some of these results are doubtful; see the notes after them.", "values": {"conductivity_W_per_m_K": 2.3, "conductivity_by_axis_W_per_m_K": {"a": 1.4, "b": 3.0, "c": 2.7}, "isotopically_pure_conductivity_W_per_m_K": 2.3, "conductivity_in_100_nm_grains_W_per_m_K": 2.2, "conductivity_by_axis_within_one_100_nm_grain_W_per_m_K": {"a": 1.3, "b": 2.8, "c": 2.4}, "frequency_below_which_heat_is_carried_in_100_nm_grains_cm-1": {"50%": 84, "90%": 319}, "percent_of_heat_by_the_lowest_three_branches_in_100_nm_grains": 51, "lattice_thermal_diffusivity_mm2_per_s": 0.69, "isochoric_heat_capacity_MJ_per_m3_K": 3.38, "heat_carriers": {"median_free_path_nm": 6.0, "median_speed_km_per_s": 3.3, "median_lifetime_ps": 1.8, "percent_of_heat_capacity_that_carries_half_the_heat": 0.99}, "heat_carriers_along_the_best_direction": {"median_speed_km_per_s": 2.5, "median_lifetime_ps": 1.4, "percent_of_heat_capacity_that_carries_half_the_heat": 0.95}, "heat_carriers_along_the_worst_direction": {"median_speed_km_per_s": 2.2, "median_lifetime_ps": 2.2, "percent_of_heat_capacity_that_carries_half_the_heat": 0.29}, "frequency_below_which_heat_is_carried_cm-1": {"50%": 75, "90%": 277}, "percent_of_heat_by_frequency_cm-1": {"0 to 100": 65, "100 to 200": 19, "200 to 300": 6, "300 to 400": 2, "400 to 500": 3, "500 to 600": 1, "over 600": 4}, "percent_of_heat_by_branch": {"1": 19, "2": 22, "3": 13, "4": 14, "5": 4, "6": 2, "7 to 84": 27}, "modes_that_carry_the_most_heat": [{"branch": 4, "at": "q = (0, 0, 1/9)", "equivalent_wavevectors": 2, "frequency_cm-1": 59, "speed_km_per_s": 7.5, "lifetime_ps": 7.5, "percent_of_heat": 5.8}, {"branch": 2, "at": "q = (0, 1/7, 1/9)", "equivalent_wavevectors": 4, "frequency_cm-1": 45, "speed_km_per_s": 4.0, "lifetime_ps": 12, "percent_of_heat": 5.1}, {"branch": 3, "at": "q = (1/3, 0, 1/9)", "equivalent_wavevectors": 4, "frequency_cm-1": 47, "speed_km_per_s": 3.5, "lifetime_ps": 8.3, "percent_of_heat": 3.2}, {"branch": 3, "at": "q = (0, 1/7, 0)", "equivalent_wavevectors": 2, "frequency_cm-1": 58, "speed_km_per_s": 7.2, "lifetime_ps": 4.2, "percent_of_heat": 3.1}, {"branch": 4, "at": "q = (0, 1/7, 1/9)", "equivalent_wavevectors": 4, "frequency_cm-1": 75, "speed_km_per_s": 6.6, "lifetime_ps": 2.0, "percent_of_heat": 2.2}, {"branch": 1, "at": "q = (1/3, 1/7, 1/9)", "equivalent_wavevectors": 8, "frequency_cm-1": 49, "speed_km_per_s": 3.1, "lifetime_ps": 4.1, "percent_of_heat": 2.2}, {"branch": 1, "at": "q = (1/3, 1/7, 0)", "equivalent_wavevectors": 4, "frequency_cm-1": 45, "speed_km_per_s": 3.3, "lifetime_ps": 6.1, "percent_of_heat": 2.2}, {"branch": 2, "at": "q = (0, 0, 1/9)", "equivalent_wavevectors": 2, "frequency_cm-1": 30, "speed_km_per_s": 3.8, "lifetime_ps": 9.6, "percent_of_heat": 1.9}], "heat_capacity_weighted_anharmonic_linewidth_percent_of_frequency": 6.7, "cubic_forces_at_classical_thermal_displacements_percent_of_harmonic": 20, "four_phonon_percent_of_heat_carrying_phonons_scattering": 18, "tunnelling_percent_of_conductivity": 33}, "structure": {"cell": {"a": 10.501, "b": 6.102, "c": 4.833}, "sites": [["Fe", "4a", 0, 0, 0], ["Fe", "4c", 0.22, 0.25, 0.4846], ["Si", "4c", 0.4024, 0.25, 0.9306], ["O", "4c", 0.0461, 0.25, 0.709], ["O", "4c", 0.4087, 0.25, 0.2671], ["O", "8d", 0.1664, 0.5365, 0.291]], "relaxed_in": "r²SCAN+U (U = 2.5 eV on Fe)", "starting_structure": "a measured one from the Crystallography Open Database"}, "ground_state": {"method": "r²SCAN+U", "program": "dft", "energy_above_hull_meV_per_atom": 0, "magnetic_order": "antiferromagnetic"}, "notes_on_the_results": {"notes": ["The conductivity would be 16% higher without four-phonon scattering, and unchanged in the relaxation-time approximation.", "Our own correction for the longest sound waves, which phono3py's mesh samples poorly, gives 9% of the conductivity.", "Tunnelling isn't calculated again for the mean values without four-phonon scattering, with one isotope of each element and in grains, but is held at 0.78 W/(m K).", "By the fitted force constants, the lowest optical mode at Γ is 45 cm⁻¹, moving the atoms mostly along b, with 52% of its kinetic energy on Fe (36% on Fe1 and 16% on Fe2), 34% on O (24% on O3) and 14% on Si; and the lowest mode of the waves that double the cell, at q = (1/2, 0, 0), is 36 cm⁻¹, moving the atoms mostly along b, with 51% of its kinetic energy on Fe (30% on Fe1 and 21% on Fe2), 35% on O (21% on O3) and 14% on Si. Under 40 cm⁻¹ the fit can be off by tens of cm⁻¹, and can hide a weak instability.", "At 600 K its phonons are strongly damped. Heat then also shifts their frequencies, which is left out, and can change the value by a third or more.", "A separate calculation of its harmonic spectrum, by frozen waves, found no imaginary mode at its own wavevectors.", "The remaining notes are on the crystal's structure and ground state.", "The lowest calculated mixture of competing phases rests on the fitted energy of Fe, with which that metal's compounds are usually off by 0.1 eV for each of its atoms, and seldom by over 0.3. Alloys and other metal-rich compounds of Fe are left out in r²SCAN+U, and one of them might lower the mixture."]}, "run_times": {"this_property": ["Drawing of randomly displaced supercells: 2 s on 4 vCPUs (Intel Xeon).", "r²SCAN+U single point, 27 runs (spin-polarised): from 54 s (112 atoms, 2 k-points) to 6.4 min (140 atoms, 6 k-points) on 16 vCPUs, summing to 79 min.", "r²SCAN+U single point, 21 runs (spin-polarised): from 4.1 min (112 atoms, 3 k-points) to 15 min (84 atoms, 2×2×2 k-mesh) on 4 vCPUs, summing to 2.3 h.", "r²SCAN+U single point, 6 runs (spin-polarised): from 5 s (140 atoms, 2 k-points) to 9 s (112 atoms, 2×2×2 k-mesh) on one H100 GPU, summing to 42 s.", "PBEsol+U single point (28 atoms, 36 k-points, spin-polarised): 3 s on one H100 GPU.", "PBEsol+U single point, 2 runs (28 atoms, spin-polarised): 17 s (36 k-points) and 44 s (120 k-points) on 4 vCPUs.", "PBEsol+U search for the lowest filling of the orbitals (28 atoms, 8 k-points, spin-polarised, light settings): 68 s on 4 vCPUs (Intel Xeon Platinum 8375C).", "PBEsol+U relaxation (28 atoms, 36 k-points, spin-polarised, 6 steps): 31 s on 4 vCPUs (AMD EPYC).", "PBEsol+U single point with band energies (28 atoms, 120 k-points, bands at 93 k-points, spin-polarised): 28 s on 16 vCPUs (AMD EPYC).", "PBEsol+U single point with band energies (28 atoms, 120 k-points, bands at 10 k-points, spin-polarised): 40 s on 4 vCPUs (AMD EPYC 9R45).", "PBEsol+U DFPT permittivity and Born charges with their ground state (28 atoms, 48 k-points, 192-point k-mesh for the field's response in a reduced basis, spin-polarised): 4.1 min on 16 vCPUs (AMD EPYC).", "phono3py and FourPhonon, phonon Boltzmann transport with three-phonon scattering and randomly sampled four-phonon processes, after a fit of force constants to given forces (28 atoms, 189 three-phonon q-points): 5.5 min on 16 vCPUs (Intel Xeon).", "Together these used 33 vCPU-hours and 46 s of an H100."]}}